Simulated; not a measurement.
{"material": "amorphous Al₄₈Zr₃₁La₂₁ oxynitride with 13% N", "nominal_atomic_percent": {"Al": 18.79, "La": 8.22, "N": 7.91, "O": 52.94, "Zr": 12.14}, "how_its_cells_were_made": "The learned potential PET-MAD-S 1.6 cooled 6 melts of about 101 atoms (starting temperature 3800 to 4300 K) at 84 to 94 K/ps, with its pressure corrected to DFT's, to 45% of their starting temperature, and then to 300 K in a few ps. VASP, in r²SCAN+rVV10 without spin, then relaxed each glass's atoms and volume at 0 K. Springs kept the hot anions from pairing. So fast a quench leaves more disorder than a real glass has, and the composition may really crystallise or unmix.", "cell": "Number 2 of 6. One cell's values scatter about the glass's.", "atoms_in_the_cell": {"Al": 19, "La": 9, "N": 8, "O": 54, "Zr": 12}, "structure": {"method": "A learned potential's quench, last relaxed in r²SCAN+rVV10 by our DFT code.", "cubic_cell_side_angstrom": 10.978, "positions_angstrom": {"Al": [[2.7, 8.15, 7.54], [0.14, 2.83, 7.99], [6.81, 1.34, 9.6], [9.47, 7.77, 2.05], [10.26, 8.12, 7.57], [8.15, 4.78, 1.17], [7.89, 8.22, 8.75], [4.31, 9.07, 2.16], [3.41, 7.65, 10.6], [7.08, 2.14, 1.78], [7.78, 3.31, 7.21], [5.09, 9.78, 8.51], [1.09, 9.32, 5.46], [2.34, 1.09, 6.09], [2.66, 4.72, 7.48], [3.93, 3.67, 5.03], [10.23, 9.2, 10.58], [6.53, 5.52, 5.68], [9.13, 10.97, 8.19]], "La": [[5.84, 4.89, 9.76], [1.21, 10.22, 2.1], [9.94, 1.98, 0.43], [8.17, 8.32, 5.15], [1.12, 6.33, 4.75], [6.82, 7.69, 0.6], [6.61, 0.7, 5.53], [4.28, 5.33, 2.25], [1.34, 0.14, 8.87]], "N": [[2.32, 6.01, 10.85], [1.02, 3.77, 1.26], [7.75, 6.63, 9.68], [8.33, 3.37, 2.32], [4.2, 1.93, 5.74], [5.81, 1.36, 2.83], [2.68, 8.39, 5.71], [9.54, 9.3, 8.88]], "O": [[4.89, 6.78, 10.73], [3.01, 1.0, 1.64], [1.23, 4.43, 8.46], [10.75, 5.24, 10.39], [0.26, 7.77, 10.89], [4.04, 3.93, 8.25], [8.43, 0.88, 9.5], [3.65, 8.74, 9.0], [0.16, 10.09, 4.15], [8.54, 10.66, 6.55], [2.15, 6.0, 2.8], [6.51, 9.12, 9.27], [10.47, 2.42, 4.74], [3.25, 0.23, 7.54], [0.47, 2.35, 9.69], [5.31, 4.67, 4.72], [0.24, 10.63, 10.94], [1.08, 8.49, 8.23], [3.97, 3.59, 0.38], [10.45, 6.4, 7.98], [5.96, 7.2, 5.7], [5.77, 9.71, 1.4], [8.11, 5.57, 4.84], [8.56, 0.1, 4.04], [1.73, 2.33, 7.2], [10.87, 4.64, 3.67], [3.02, 1.82, 9.77], [8.08, 0.77, 1.29], [3.11, 8.82, 0.9], [1.03, 10.8, 6.37], [6.49, 5.33, 1.18], [10.74, 8.2, 5.86], [5.23, 0.48, 9.39], [7.93, 2.71, 5.59], [9.25, 6.12, 1.48], [4.71, 7.63, 3.08], [9.06, 9.09, 0.91], [5.34, 9.8, 6.75], [6.52, 2.25, 8.05], [6.3, 2.26, 0.07], [8.28, 4.0, 10.52], [3.27, 3.28, 3.39], [6.27, 9.76, 4.26], [10.34, 1.16, 7.57], [3.63, 10.06, 3.47], [1.93, 1.25, 4.36], [7.97, 8.24, 2.86], [0.17, 1.35, 2.29], [6.92, 4.84, 7.32], [8.46, 7.71, 7.2], [9.44, 3.63, 7.82], [0.07, 7.61, 2.75], [2.63, 4.64, 5.74], [2.71, 6.44, 7.91]], "Zr": [[4.71, 8.6, 5.04], [4.26, 1.94, 7.91], [7.44, 10.32, 2.49], [1.02, 6.55, 9.31], [10.15, 0.56, 5.3], [0.65, 5.96, 1.36], [3.92, 1.16, 3.5], [1.05, 2.87, 3.2], [4.31, 1.62, 0.3], [8.99, 3.88, 4.17], [1.97, 3.74, 10.49], [9.17, 5.28, 9.16]]}}, "density": {"method": "The volume that VASP's r²SCAN+rVV10 gave after the learned potential's quench.", "known_error": "It was 4% from the measured density (root mean square) in 45 oxide glasses and dense films.", "g_per_cm3": 4.81}, "thermal_conductivity": {"method": "Calculated by the harmonic theory of Allen and Feldman, in r²SCAN+rVV10 without spin, by our plane-wave PAW DFT code. That relaxed the cell's atoms again at its volume, to 0.003 eV/Å, and found its force constants by perturbation theory, at 500 eV and Γ. They were interpolated to 4×4×4 wavevectors, with the long-ranged forces of the Born charges. A mode's diffusivity sums its couplings to the others by the heat flux, and we gave that sum's delta function a Gaussian's standard deviation of 1.2 meV, which is four spacings of the lower half of the modes. The modes have Bose–Einstein statistics, and the structure is frozen at every temperature. Anharmonicity, the long free paths of sound waves, any electrons' heat and a film's interfaces are left out.", "known_error": "It usually reads low, and it failed its check on films. For about 55 bulk oxide glasses at room temperature, it gave a median 0.8 of the measured value, and 0.65 to 1.1 for eight in ten. About a quarter of those were measured as diffusivities, which we multiplied by our own heat capacities. For 19 oxide and nitride films the median was 0.8 too, but that range was 0.5 to 1.6, and it predicted the changes between one laboratory's films no better than assuming none. In–Zn and In–Ga–Zn oxides read 0.45 to 0.75, and no oxide of Hf or Zr could be checked. Other temperatures are nearly unchecked, and the cold values can be much lower still, as Si₃N₄'s was at 100 K.", "at_300_k_w_per_m_k": 0.892, "along_x_y_and_z_at_300_k_w_per_m_k": [0.933, 0.874, 0.867], "by_temperature_w_per_m_k": {"100 K": 0.411, "150 K": 0.591, "200 K": 0.725, "250 K": 0.822, "300 K": 0.892, "400 K": 0.98, "500 K": 1.03, "600 K": 1.06}}, "dielectric_response": {"method": "Perturbation theory in r²SCAN+rVV10 by our DFT code, on a shifted 2×2×2 mesh, with the ions' part from the harmonic modes at Γ. One soft mode can dominate that part in a cell.", "known_error": "These weren't themselves checked against measurements. In 356 oxide cells both constants were a median 2% above those of a method in VASP, whose static constant erred by about 25% against measured oxides. That one was 1.6 to 1.8 times too high for five of nine films with much La or Zr, and only 0.4 to 0.6 of the four highest measured constants, those of Nb₂O₅, SrTa₂O₆, LaLuO₃ and a bismuth borate.", "electronic_dielectric_constant": 4.07, "static_dielectric_constant": 20.1, "mean_born_charges_e": {"Al": 2.77, "La": 4.15, "N": -2.72, "O": -2.29, "Zr": 4.61}}, "run_times": ["r²SCAN+rVV10 relaxation, perturbation theory with a field and Allen–Feldman sums in our DFT code (102 atoms): 561 s on 16 vCPUs (AMD EPYC)."]}